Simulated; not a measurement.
{"formula": "La2Ni4PdGa3", "space_group": "P-4m2", "property": "electric field gradients and quadrupole couplings", "method": {"name": "r²SCAN", "program": "our DFT code", "known_error": "In our tests on 74 crystals, none a known magnet or with a U, 83 quadrupole couplings lay typically 10% from the measured ones, but small ones can be far off, and in four salts with nearly degenerate d orbitals Fe's Mössbauer splittings were mostly 1.6 to 3 times too large."}, "notes": ["The gradients are for atoms at rest. Vzz is the tensor's principal value of largest size. A coupling is the size of eQVzz/h, for the isotope's tabulated quadrupole moment Q (Stone, IAEA, INDC(NDS)-0833, 2021). A site's number counts its element's sites in the structure's order.", "The gradient at Pd is what is left of large parts that cancel. In our repeats of gradients over 0.3 × 10²¹ V/m² that passed our other checks, our DFT code's and VASP's sizes differed by over a quarter at 3 of 36 sites of Pd and 12 of 55 of Pt.", "The gradients are those of the magnetic state, whose order, uneven filling of the orbitals or slight distortion can give a site a gradient or an asymmetry that the structure's symmetry forbids. Where it makes a site's atoms differ, the largest is given. An NQR line leaves out the hyperfine field of that order, which would split it."], "caution": "Some of these results are doubtful; see the notes after them.", "values": {"sites": {"La": {"Vzz_1e21_V_per_m2": -2.75, "asymmetry": 0.29, "isotope": "139La", "quadrupole_coupling_size_MHz": 13.7, "highest_NQR_line_MHz": 2.91}, "Ni1": {"Vzz_1e21_V_per_m2": -1.2, "asymmetry": 0.0, "isotope": "61Ni", "quadrupole_coupling_size_MHz": 4.68, "highest_NQR_line_MHz": 2.34}, "Ni2": {"Vzz_1e21_V_per_m2": -1.26, "asymmetry": 0.0, "isotope": "61Ni", "quadrupole_coupling_size_MHz": 4.93, "highest_NQR_line_MHz": 2.47}, "Ni3": {"Vzz_1e21_V_per_m2": 2.5, "asymmetry": 0.89, "isotope": "61Ni", "quadrupole_coupling_size_MHz": 9.78, "highest_NQR_line_MHz": 5.5}, "Pd": {"Vzz_1e21_V_per_m2": 1.29, "asymmetry": 0.0, "isotope": "105Pd", "quadrupole_coupling_size_MHz": 20.6, "highest_NQR_line_MHz": 6.17}, "Ga1": {"Vzz_1e21_V_per_m2": -4.42, "asymmetry": 0.0, "Vzz_axis": "along c", "isotope": "69Ga", "quadrupole_coupling_size_MHz": 18.3, "highest_NQR_line_MHz": 9.15}, "Ga2": {"Vzz_1e21_V_per_m2": -2.03, "asymmetry": 0.09, "Vzz_axis": "along c (towards a neighbouring Ni)", "isotope": "69Ga", "quadrupole_coupling_size_MHz": 8.38, "highest_NQR_line_MHz": 4.2}}}, "structure": {"cell": {"a": 4.11, "c": 10.242}, "sites": [["La", "2g", 0, 0.5, 0.2512], ["Ni", "1a", 0, 0, 0], ["Ni", "1b", 0.5, 0.5, 0], ["Ni", "2g", 0, 0.5, 0.6446], ["Pd", "1c", 0.5, 0.5, 0.5], ["Ga", "1d", 0, 0, 0.5], ["Ga", "2g", 0, 0.5, 0.8813]], "relaxed_in": "r²SCAN", "starting_structure": "a calculated one from the Alexandria database"}, "ground_state": {"method": "r²SCAN", "program": "our DFT code", "energy_above_hull_meV_per_atom": 69, "magnetic_order": "ferromagnetic", "kind_of_order_is_decided_in_this_method": false}, "notes_on_the_results": {"notes": ["By Löwdin's projections, Ga1's p orbital along the axis of Vzz holds 0.84 electrons, and the two across it 0.77 each on average; Ga2's p orbital along the axis of Vzz holds 0.89 electrons, and the two across it 0.83 each on average. These counts move charge from anions to cations, so they compare only between sites with like neighbours, and to about 0.03 electron. In our tests an imbalance of under 0.2 electron followed the gradient poorly.", "The gradient at Ni1, Ni2 and Ni3 is less sure than the known error says. In our repeats of gradients over 0.3 × 10²¹ V/m² that passed our other checks, our DFT code's and VASP's sizes differed by over a quarter at 17 of 48 sites of Ni and 12 of 44 of Ir, against 4% of all others.", "At La, Ni1, Ni2, Ni3 and Pd, a coarser mesh of k-points may change the gradient by up to a quarter, or by 0.04 × 10²¹ V/m² where it is small.", "Where the asymmetry is near 1, Vzz's sign and axis say little.", "The remaining notes are on the crystal's structure and ground state.", "The magnetic order is undecided, since the lowest states are too close to rank with confidence. DFT often gives a metal weak moments that the real one lacks, so this one's may not be real."]}, "run_times": {"this_property": ["Our DFT code, r²SCAN single point with electric field gradients, 2 runs (10 atoms, spin-polarised): 95 s (1,152 k-points) and 2.1 min (2,250 k-points) on 16 vCPUs (AMD EPYC).", "Our DFT code, r²SCAN single point (10 atoms, 576 k-points, spin-polarised): 51 s on 16 vCPUs (AMD EPYC).", "Together these used 72 vCPU-minutes."]}}